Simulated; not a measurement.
{"formula": "Sc2Co2Si", "space_group": "Immm", "property": "band gap", "method": {"name": "HSE06, without phonons or spin–orbit coupling", "program": "dft", "known_error": "In our tests HSE06 closed several narrow gaps, of up to 0.3 eV, and an optical one of 0.75 eV. A zero can also be false where the real crystal has a lower symmetry."}, "notes": ["The remaining notes are on the crystal's structure and ground state.", "r²SCAN puts the magnetic metals Cr, Fe and Co too low in energy beside many of their compounds, so one that has been made can seem unstable, most of all where that element is among its competing phases.", "r²SCAN can give a metal moments that are too large, or that the real one lacks, and can choose the wrong order."], "values": {"band_gap_eV": 0.0}, "structure": {"cell": {"a": 3.874, "b": 4.984, "c": 7.913}, "sites": [["Sc", "4i", 0, 0, 0.2967], ["Co", "4g", 0, 0.2741, 0], ["Si", "2b", 0, 0.5, 0.5]], "relaxed_in": "r²SCAN", "starting_structure": "a calculated one from the Alexandria database"}, "ground_state": {"method": "r²SCAN", "program": "dft", "energy_above_hull_meV_per_atom": 84, "band_gap_eV": 0.0, "magnetic_order": "ferromagnetic"}, "notes_on_the_results": {"notes": ["Neither spin has a gap at the Fermi level in HSE06."]}, "run_times": {"this_property": ["HSE06 single point with band energies (5 atoms, 245 k-points, bands at 16 k-points, spin-polarised): 33 s on 16 vCPUs (AMD EPYC).", "HSE06 single point (5 atoms, 245 k-points, spin-polarised): 25 s on 16 vCPUs (AMD EPYC).", "Together these used 15 vCPU-minutes."]}}